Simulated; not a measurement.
{"formula": "Mn6O11F", "space_group": "C2", "property": "altermagnetism and spin splitting", "method": {"name": "r²SCAN+U (U = 1.7 eV on Mn)", "program": "dft", "known_error": "Its classing of a given order agreed with a second analysis for all 137 antiferromagnets in our tests, so it is as sure as the calculated order and structure."}, "notes": ["These values belong to the calculated collinear order, which may well not be the real one, and another order would have others.", "The remaining notes are on the crystal's structure and ground state.", "r²SCAN+U can choose the wrong magnetic order, or give one to a crystal that really has none."], "caution": "The crystal's structure or ground state is in some doubt; see the notes after the results.", "structure": {"cell": {"a": 8.496, "b": 6.347, "c": 6.841, "beta": 111.55}, "sites": [["Mn", "2a", 0, 0, 0], ["Mn", "2b", 0, 0.0193, 0.5], ["Mn", "4c", 0.1666, 0.5241, 0.6667], ["Mn", "4c", 0.1749, 0.5285, 0.1754], ["O", "2a", 0, 0.7114, 0], ["O", "4c", 0.0658, 0.5215, 0.3703], ["O", "4c", 0.1011, 0.0202, 0.2942], ["O", "4c", 0.1646, 0.2168, 0.6643], ["O", "4c", 0.1655, 0.828, 0.6659], ["O", "4c", 0.2301, 0.0192, 0.0346], ["F", "2a", 0, 0.3204, 0]], "relaxed_in": "r²SCAN+U (U = 1.7 eV on Mn)", "starting_structure": "a calculated one from the Materials Project"}, "values": {"is_altermagnet": false, "largest_spin_moment_within_a_sphere_μB": 2.78}, "ground_state": {"method": "r²SCAN+U", "program": "dft", "energy_above_hull_meV_per_atom": 28, "magnetic_order": "antiferromagnetic", "kind_of_order_is_decided_in_this_method": false}, "notes_on_the_results": {"notes": ["In the calculated order, spins are parallel out to 3.36 Å, and opposed in all of the Mn3–Mn4 pairs at 3.39 Å and in all of the Mn1–Mn4 pairs at 3.40 Å. An element's sites are numbered as they come in the structure. The real crystal's pattern can be another.", "It isn't an altermagnet, since a translation takes one spin's atoms to the other's, which makes the two spins' bands the same at every k-point. None of the orders that were searched is one.", "The remaining notes are on the crystal's structure and ground state.", "The magnetic order is undecided, since the lowest states are too close to rank with confidence.", "The crystal comes out as a metal with its U, which suits insulators: a U favours moments, and an order of charges or orbitals that would open a gap can be missed."]}}